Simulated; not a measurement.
{"formula": "BP", "crystal": "BP", "space_group": "F-43m", "property": "how much a point defect lowers the lattice thermal conductivity", "of": {"defect": "Ta on B's site", "site": "4a (0, 0, 0)", "charge": 2, "unpaired_electrons": 0, "guest's_distance_from_that_site_in_r²SCAN_Å": 0.86, "masses_amu": {"Ta": 180.9, "B": 10.8}, "1e20_per_cm3_as_percent_of_the_atoms": 0.12}, "series": ["Defects on B's site in BP, at a charge of +2, as scatterers of heat", "Ta on B's site in BP, at each charge, as a scatterer of heat", "Ta on B's site in different crystals, at a charge of +2, as a scatterer of heat"], "method": {"programs": "VASP 6.6.1 for the forces, phono3py 4.13 for three-phonon scattering and the Boltzmann equation, FourPhonon 1.3 for four-phonon scattering, and our own scripts for the sum over the three lowest branches, isotope scattering (by Tamura's formula), relaxations, force constants and T-matrix", "steps": ["The defect's spin and starting structure were taken from a separate search of ours in VASP, among several structures. By that search's energies in r²SCAN, set against HSE06's band edges, this is its stable charge for Fermi levels from 0 to 0.68 eV above the valence-band top, in a gap of 1.96 eV.", "It was relaxed in r²SCAN in supercells of 64 and 216 sites, and from r²SCAN's structure in HSE06 and in PBEsol in 64, each at that method's own lattice constants, in a uniform background charge. Since one k-point can distort a defect in the small supercell, r²SCAN relaxed it there with 4 symmetric ones, and the force that one alone then leaves was taken out of the other two methods' relaxations. Its distances and stretching constants are given for the large supercell in r²SCAN, and for the small one in the other two.", "In each of those, force constants were calculated for the guest and its first neighbours, and for any far-moved or spin-bearing atoms and their neighbours, by moves of ±0.02 Å, with symmetry used for equivalent atoms. In r²SCAN's small supercell that was done for the nearest 20 atoms, out to about the second neighbours, and every method takes the outer ones' part from there. HSE06 and PBEsol take the change from the small supercell to the large one from r²SCAN. Further out, to about 9 Å, the change in the force constants comes from the defect's strain and the pure crystal's third-order constants.", "Each phonon's rate of scattering is the T-matrix's, which holds to all orders for one defect in an endless crystal (after Mingo and others, 2010). It's averaged over the defect's orientations, multiplied by the concentration, and added to the phonon's other rates. A rate that is given for a frequency is a weighted mean over the phonons within about 12% of it, each scaled to it as the fourth power (or within about 20% and as the square, for the pure crystal's). So near a sharp resonance it can be far from the rate at that very frequency. Mass and bonds interfere, so their separate parts don't add up to the whole. A resonance here is a frequency at which one scattering channel's phase shift rises through an odd multiple of π/2, where that channel scatters as strongly as it can. It may be sharp or very broad, and is counted only if the shift goes on by at least 0.1π before it falls back. The shifts are found with the crystal's spectrum smoothed over about 0.2% of its highest frequency, so a resonance that needs a sharper feature of that spectrum, such as a flat band's edge, isn't counted. In 200 tests on coarser grids of frequencies and wavevectors, 96% gave the same result within 3%. In the others the lowest resonance moved by up to 60%, or was found on only one grid.", "The pure crystal was relaxed in each method, at 0 K and with no thermal expansion. HSE06's was relaxed in r²SCAN with the hybrid's change in the forces and stress added, as found in a supercell of 64 atoms.", "Its harmonic force constants come from moving each atom by ±0.02 Å, in r²SCAN in a supercell of 216 atoms. HSE06's and PBEsol's are those, plus the method's own difference from r²SCAN in 64 atoms. Each supercell has one k-point, away from Γ, and a cutoff of 420 eV. The dipoles' long-range part has VASP's Born charges in PBEsol, and the electronic permittivity in r²SCAN from our DFT code.", "Its third- and fourth-order constants were fitted to the forces in small, randomly shaken supercells, in r²SCAN and in PBEsol. HSE06 has no fit of its own. It takes r²SCAN's, with the third order multiplied by 1.04, the ratio of the two methods' cubic forces in one shaken supercell.", "The conductivity is the lattice's alone, with three-phonon, four-phonon and natural isotope scattering, and is a mean over directions unless one is named. Relaxation times were summed over a mesh of 29,791 wavevectors, except in the three lowest branches, which our own script summed over 6,000 distinct ones that crowd towards Γ. There the three- and four-phonon rates are interpolated, with the three-phonon ones near Γ calculated on meshes two and four times as fine. For longer waves than were calculated, both are taken to fall as the square of the frequency. What the full solution of the Boltzmann equation adds to the relaxation times' result was taken from a mesh of 9,261 wavevectors, and the tunnelling between branches was added."], "known_error": "This method missed our pass mark against measurements at 300 K. For 11 impurities that give few free carriers, r²SCAN's added thermal resistivity is typically off by a factor of 1.6, either way, where the mark was 1.5. The worst three are off by 2.5 to 3, and the conductivity itself typically by 22%. Of 21 pairs of their samples that differ clearly, 15 are in the right order. A twelfth impurity gave no result. It's much worse for dopants that give free carriers. For five in Si, 3C-SiC and GaN, the measured added resistivity is typically four times r²SCAN's, and can be far more, probably because the carriers' own scattering is left out. So these values aren't those of a crystal with that many free carriers. The change in the force constants is cut off beyond the nearest atoms, in every method alike. Against r²SCAN's own forces for a frozen sound wave, on ten dopants, that put the bonds' part of the scattering off by about 10% in the middle of the acoustic band, and by a typical factor of 1.5 (2.7 at worst) at the lowest frequencies tested, either way. Against published calculations of 12 defects, r²SCAN's added resistivity is within 40% for nine. For three shallow dopants it's about two to four times smaller than theirs, which we haven't explained."}, "results": {"r²SCAN": {"mean_conductivity_at_300_K_without_free_carriers_W_per_m_K": {"pure": 452, "1e17 per cm³": 442, "1e18 per cm³": 394, "1e19 per cm³": 262, "1e20 per cm³": 97.7, "1e21 per cm³": 26.1}, "defects_per_cm3_that_lower_it_by": {"a tenth": 7e+17, "half": 1.6e+19}, "with_1e20_defects_per_cm3": {"fall_at_300_K_percent": 78, "added_thermal_resistivity_at_300_K_m_K_per_kW": 8.0, "conductivity_at_300_K_with_part_of_the_scattering_W_per_m_K": {"the change of mass alone": 123, "the change of the bonds alone": 188}, "other_conductivities_W_per_m_K": {"at 200 K": {"pure": 903, "with_defects": 133}, "at 400 K": {"pure": 297, "with_defects": 80.7}, "at 600 K": {"pure": 177, "with_defects": 62.4}, "with boundaries that limit free paths to 20 nm, at 300 K": {"pure": 34.1, "with_defects": 23.5}, "with boundaries that limit free paths to 100 nm, at 300 K": {"pure": 105, "with_defects": 45.1}, "with boundaries that limit free paths to 1000 nm, at 300 K": {"pure": 272, "with_defects": 63.4}}, "below_which_half_of_the_heat_is_carried_by_relaxation_times_at_300_K": {"frequency_THz": {"pure": 5.7}, "free_path_nm": {"pure": 540}}, "mean_scattering_rates_of_phonons_at_300_K_per_ns": {"1.5 THz": {"by_the_defects": 1.7, "by_their_mass_alone": 1.4, "by_their_bonds_alone": 0.11, "in_the_pure_crystal": 2.3}, "2 THz": {"by_the_defects": 8.5, "by_their_mass_alone": 6.4, "by_their_bonds_alone": 0.36, "in_the_pure_crystal": 4.8}, "3 THz": {"by_the_defects": 500, "by_their_mass_alone": 140, "by_their_bonds_alone": 1.9, "in_the_pure_crystal": 7.2}, "4 THz": {"by_the_defects": 360, "by_their_mass_alone": 690, "by_their_bonds_alone": 6.9, "in_the_pure_crystal": 6.8}, "6 THz": {"by_the_defects": 100, "by_their_mass_alone": 79, "by_their_bonds_alone": 74, "in_the_pure_crystal": 15}, "8 THz": {"by_the_defects": 170, "by_their_mass_alone": 70, "by_their_bonds_alone": 160, "in_the_pure_crystal": 36}}}, "lowest_resonance": {"frequency_THz": 3.0}, "the_guest's_neighbours": [{"to": "3 P", "distance_Å": 2.28, "stretching_constant_eV_per_Å2": 19.3}, {"to": "3 B", "distance_Å": 2.58, "stretching_constant_eV_per_Å2": 2.0}, {"to": "1 P", "distance_Å": 2.66, "stretching_constant_eV_per_Å2": 3.7}], "B's_neighbours_in_the_pure_crystal": [{"to": "4 P", "distance_Å": 1.96, "stretching_constant_eV_per_Å2": 9.3}], "principal_stiffnesses_against_moving_that_atom_alone_eV_per_Å2": {"Ta": [10.2, 33.7, 33.7], "B in the pure crystal": [19.9, 19.9, 19.9]}}, "HSE06": {"mean_conductivity_at_300_K_without_free_carriers_W_per_m_K": {"pure": 513, "1e17 per cm³": 503, "1e18 per cm³": 448, "1e19 per cm³": 290, "1e20 per cm³": 104, "1e21 per cm³": 28.0}, "defects_per_cm3_that_lower_it_by": {"a tenth": 7.2e+17, "half": 1.4e+19}, "with_1e20_defects_per_cm3": {"fall_at_300_K_percent": 80, "added_thermal_resistivity_at_300_K_m_K_per_kW": 7.6, "conductivity_at_300_K_with_part_of_the_scattering_W_per_m_K": {"the change of mass alone": 133, "the change of the bonds alone": 199}, "other_conductivities_W_per_m_K": {"at 200 K": {"pure": 1010, "with_defects": 142}, "at 400 K": {"pure": 339, "with_defects": 86.5}, "at 600 K": {"pure": 202, "with_defects": 67.3}, "with boundaries that limit free paths to 20 nm, at 300 K": {"pure": 35.3, "with_defects": 24.1}, "with boundaries that limit free paths to 100 nm, at 300 K": {"pure": 112, "with_defects": 46.7}, "with boundaries that limit free paths to 1000 nm, at 300 K": {"pure": 305, "with_defects": 65.9}}, "below_which_half_of_the_heat_is_carried_by_relaxation_times_at_300_K": {"frequency_THz": {"pure": 5.9}, "free_path_nm": {"pure": 550}}, "mean_scattering_rates_of_phonons_at_300_K_per_ns": {"1.5 THz": {"by_the_defects": 1.6, "by_their_mass_alone": 1.4, "by_their_bonds_alone": 0.12, "in_the_pure_crystal": 2.2}, "2 THz": {"by_the_defects": 8.0, "by_their_mass_alone": 6.2, "by_their_bonds_alone": 0.37, "in_the_pure_crystal": 4.2}, "3 THz": {"by_the_defects": 460, "by_their_mass_alone": 130, "by_their_bonds_alone": 2.0, "in_the_pure_crystal": 6.2}, "4 THz": {"by_the_defects": 370, "by_their_mass_alone": 720, "by_their_bonds_alone": 7.2, "in_the_pure_crystal": 6.6}, "6 THz": {"by_the_defects": 110, "by_their_mass_alone": 80, "by_their_bonds_alone": 82, "in_the_pure_crystal": 12}, "8 THz": {"by_the_defects": 170, "by_their_mass_alone": 71, "by_their_bonds_alone": 160, "in_the_pure_crystal": 32}}}, "lowest_resonance": {"frequency_THz": 3.1}, "the_guest's_neighbours": [{"to": "3 P", "distance_Å": 2.27, "stretching_constant_eV_per_Å2": 20.2}, {"to": "3 B", "distance_Å": 2.55, "stretching_constant_eV_per_Å2": 2.4}, {"to": "1 P", "distance_Å": 2.66, "stretching_constant_eV_per_Å2": 4.1}], "B's_neighbours_in_the_pure_crystal": [{"to": "4 P", "distance_Å": 1.96, "stretching_constant_eV_per_Å2": 10.1}], "principal_stiffnesses_against_moving_that_atom_alone_eV_per_Å2": {"Ta": [11.1, 34.1, 34.1], "B in the pure crystal": [21.0, 21.0, 21.0]}}, "PBEsol": {"mean_conductivity_at_300_K_without_free_carriers_W_per_m_K": {"pure": 475, "1e17 per cm³": 465, "1e18 per cm³": 414, "1e19 per cm³": 268, "1e20 per cm³": 98.1, "1e21 per cm³": 26.6}, "defects_per_cm3_that_lower_it_by": {"a tenth": 6.9e+17, "half": 1.4e+19}, "with_1e20_defects_per_cm3": {"fall_at_300_K_percent": 79, "added_thermal_resistivity_at_300_K_m_K_per_kW": 8.1, "conductivity_at_300_K_with_part_of_the_scattering_W_per_m_K": {"the change of mass alone": 124, "the change of the bonds alone": 183}, "other_conductivities_W_per_m_K": {"at 200 K": {"pure": 938, "with_defects": 135}, "at 400 K": {"pure": 314, "with_defects": 80.5}, "at 600 K": {"pure": 187, "with_defects": 62.2}, "with boundaries that limit free paths to 20 nm, at 300 K": {"pure": 33.5, "with_defects": 23.0}, "with boundaries that limit free paths to 100 nm, at 300 K": {"pure": 104, "with_defects": 44.0}, "with boundaries that limit free paths to 1000 nm, at 300 K": {"pure": 280, "with_defects": 61.8}}, "below_which_half_of_the_heat_is_carried_by_relaxation_times_at_300_K": {"frequency_THz": {"pure": 5.5}, "free_path_nm": {"pure": 600}}, "mean_scattering_rates_of_phonons_at_300_K_per_ns": {"1.5 THz": {"by_the_defects": 2.0, "by_their_mass_alone": 1.6, "by_their_bonds_alone": 0.14, "in_the_pure_crystal": 2.5}, "2 THz": {"by_the_defects": 10, "by_their_mass_alone": 7.5, "by_their_bonds_alone": 0.46, "in_the_pure_crystal": 4.5}, "3 THz": {"by_the_defects": 580, "by_their_mass_alone": 200, "by_their_bonds_alone": 2.5, "in_the_pure_crystal": 5.9}, "4 THz": {"by_the_defects": 220, "by_their_mass_alone": 490, "by_their_bonds_alone": 9.5, "in_the_pure_crystal": 6.4}, "6 THz": {"by_the_defects": 130, "by_their_mass_alone": 67, "by_their_bonds_alone": 150, "in_the_pure_crystal": 13}, "8 THz": {"by_the_defects": 170, "by_their_mass_alone": 66, "by_their_bonds_alone": 150, "in_the_pure_crystal": 41}}}, "lowest_resonance": {"frequency_THz": 3.0}, "the_guest's_neighbours": [{"to": "3 P", "distance_Å": 2.28, "stretching_constant_eV_per_Å2": 18.7}, {"to": "3 B", "distance_Å": 2.53, "stretching_constant_eV_per_Å2": 2.6}, {"to": "1 P", "distance_Å": 2.67, "stretching_constant_eV_per_Å2": 3.4}], "B's_neighbours_in_the_pure_crystal": [{"to": "4 P", "distance_Å": 1.96, "stretching_constant_eV_per_Å2": 9.5}], "principal_stiffnesses_against_moving_that_atom_alone_eV_per_Å2": {"Ta": [10.3, 31.8, 31.8], "B in the pure crystal": [19.6, 19.6, 19.6]}}}, "agreement": "At 300 K, 1e20 of these defects per cm³ lower the mean conductivity by 78% in r²SCAN, 80% in HSE06 and 79% in PBEsol. So the methods agree closely on the added resistivity, whose largest value is 1.06 times the smallest. Beside that of the B that it replaces, the guest's mean stiffness is 30% higher in r²SCAN, 26% higher in HSE06 and 26% higher in PBEsol. In every method the change of mass alone scatters more than that of the bonds. The lowest resonance is at 3.0 THz in r²SCAN, 3.1 THz in HSE06 and 3.0 THz in PBEsol.", "structure": {"host": {"cell_in_Å": {"r²SCAN": {"a": 4.532}, "HSE06": {"a": 4.516}, "PBEsol": {"a": 4.521}}, "sites_in_r²SCAN": [["B", "4a", 0.0, 0.0, 0.0], ["P", "4c", 0.25, 0.25, 0.25]], "starting_structure": "a measured one from the Crystallography Open Database"}, "the_guest's_place_in_r²SCAN_as_fractions_of_the_cell": [0.891, 0.11, 0.108], "nearby_atoms_in_r²SCAN_in_Å_from_the_guest_with_x_along_a_and_y_in_the_plane_of_a_and_b": [["Ta", 0.0, 0.0, 0.0], ["P", 1.97, 0.8, 0.81], ["P", -0.8, -1.98, 0.8], ["P", -0.81, 0.8, -1.97], ["B", -1.79, 1.78, -0.52], ["B", 0.52, 1.78, 1.79], ["B", -1.79, -0.53, 1.79], ["P", 1.53, -1.54, -1.53], ["P", -0.62, 2.91, 0.62], ["P", -2.92, 0.61, 0.62], ["P", -0.62, 0.61, 2.92], ["B", 2.86, 1.86, -0.52], ["B", 0.52, 1.86, -2.86], ["B", -1.86, -2.87, -0.52], ["B", -1.87, -0.53, -2.86], ["B", 2.86, -0.53, 1.87], ["B", 0.52, -2.87, 1.86]]}, "notes": {"on all the methods": ["These values are for this defect alone, spread at random, with no clusters or precipitates. The higher concentrations may be far more than the crystal can dissolve.", "A charged defect comes with free carriers or with other defects that balance its charge, and their own scattering is left out, as is any heat that carriers conduct. For a shallow dopant, the free carriers can scatter more than the dopant does.", "In r²SCAN the guest has moved 0.9 Å off the site of the B that it replaces, so it isn't a plain substitution.", "Spin–orbit coupling is left out.", "In r²SCAN, the added resistivity at 1e20 per cm³ changes by 0.43% without the finest mesh of wavevectors, by relaxation times, and by 0.39% if the second neighbours' own force constants come from the strain alone.", "In the small supercell, one k-point leaves a force of up to 0.25 eV/Å in r²SCAN on the structure that was relaxed with several. So the defect feels its periodic images strongly there, and the other methods' differences from r²SCAN are less sure.", "The pure crystal's own force constants and scattering rates were calculated once beforehand, in 77 core-hours, which the runs below leave out.", "VASP prints its BRMIX warning once in a charged cell's first, rough run, since that starts from neutral atoms' density. That one is harmless."]}, "run_times": ["r²SCAN relaxation in VASP (64 atoms): 185 s on 32 vCPUs (Intel Xeon).", "r²SCAN relaxation in VASP, 2 runs (64 to 216 atoms): 31 to 915 s each on 16 vCPUs (Intel Xeon).", "r²SCAN force constants in VASP, 6 runs (64 to 216 atoms): 677 to 2,857 s each on 16 vCPUs (AMD EPYC).", "the change in the force constants, and the supercell's stability, 4 runs: 1 to 3 s each on 4 vCPUs (AMD EPYC, Intel Xeon).", "the T-matrix, and the Boltzmann equation in phono3py, 3 runs: 274 to 294 s each on 16 vCPUs (Intel Xeon).", "the scattering's phase shifts, for any resonances, 3 runs: 86 to 88 s each on 16 vCPUs (AMD EPYC).", "HSE06 relaxation in VASP (64 atoms): 345 s on 16 vCPUs (Intel Xeon).", "HSE06 force constants in VASP (64 atoms): 3,310 s on 16 vCPUs (AMD EPYC).", "PBEsol relaxation in VASP (64 atoms): 35 s on 16 vCPUs (Intel Xeon).", "PBEsol force constants in VASP (64 atoms): 229 s on 16 vCPUs (Intel Xeon)."]}